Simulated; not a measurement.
{"formula": "ScNbCr4", "space_group": "F-43m", "property": "magnetic moments under pressure", "method": {"name": "r²SCAN, from cells of slightly less and more volume with the shape and atoms relaxed, at 0 K", "program": "dft", "known_error": "In our tests of r²SCAN on three strongly magnetic metals, the net moment's fall with pressure was within 12% of the measured one in two of them, but three times too small in YFe₂, and in 29 crystals whose d ln m/d ln V was 1 or more, another meta-GGA found no magnetic order in half, and typically differed by a factor of two in the rest."}, "notes": ["r²SCAN can give V, Cr or Mn moments that are too large, or that the real metal lacks, and may then make it far too soft. In one test, on ten metals in which a third or more of the atoms were of those elements and had at least 1 μB, three bulk moduli were 24 to 43% below the measured ones, and the rest within 18%.", "The remaining notes are on the crystal's structure and ground state.", "r²SCAN puts the magnetic metals Cr, Fe and Co too low in energy beside many of their compounds, so one that has been made can seem unstable, most of all where that element is among its competing phases.", "r²SCAN can give a metal moments that are too large, or that the real one lacks, and can choose the wrong order."], "caution": "Some of these results are doubtful; see the notes after them.", "values": {"log_moment_slope_with_log_volume": 6.4, "hydrostatic_bulk_modulus_GPa": 51.3}, "structure": {"cell": {"a": 7.103}, "sites": [["Sc", "4a", 0, 0, 0], ["Nb", "4c", 0.25, 0.25, 0.25], ["Cr", "16e", 0.625, 0.625, 0.625]], "relaxed_in": "r²SCAN", "starting_structure": "a calculated one from the Alexandria database"}, "ground_state": {"method": "r²SCAN", "program": "dft", "energy_above_hull_meV_per_atom": 205, "magnetic_order": "antiferromagnetic", "kind_of_order_is_decided_in_this_method": false}, "notes_on_the_results": {"notes": ["With 2% less and more volume (steps of 0.02 in ln V), and the shape and atoms relaxed, in the same magnetic order, the pressure changes by +0.97 and −1.08 GPa, which is a bulk modulus of 51.3 GPa.", "The integral of the spin density's size, which is 1.44 μB per atom, changes by −14.15% when squeezed and by +11.46% when stretched, so d ln m/d ln V is 6.40.", "Its elastic constants give a hydrostatic bulk modulus of 56.8 GPa instead, so the modulus and any slopes are rough.", "The remaining notes are on the crystal's structure and ground state.", "The magnetic order is undecided, since the lowest states are too close to rank with confidence.", "In its magnetic order, a distortion strains the crystal by up to 2.4% and shifts atoms by up to 0.02 Å, which is averaged out in the structure that is given."]}, "run_times": {"this_property": ["r²SCAN relaxation in a fixed cell, 8 runs (12 atoms, 500 k-points, spin-polarised): from 42 s (2 steps) to 3.3 min (3 steps) on 16 vCPUs, summing to 9.7 min."]}}